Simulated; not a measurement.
{"material": "amorphous Hf₈₆Al₁₄ oxide", "family": "amorphous high-κ oxides", "design": {"base": "Hf", "second": "Al", "second_percent": 14, "third": null, "third_percent": 0, "fourth": null, "fourth_percent": 0, "nitrogen": 0}, "nominal_atomic_percent": {"Al": 4.78, "Hf": 29.35, "O": 65.87}, "method": "One cell of this glass, which learned potentials quenched from the melt and DFT then relaxed. One cell's values scatter about the glass's. Springs kept the hot anions from pairing. So fast a quench leaves more disorder than a real glass has, and the composition may really crystallise or unmix. VASP then calculated the cells in r²SCAN+rVV10 at one k-point, without spin. A cell counts as relaxed if no force is over 0.15 eV/Å. A learned potential proposes how the ions follow a strain or a field, and directions in which it slides are pinned. That can leave one cell's modulus a fifth too high. The moduli are Voigt's averages, an upper bound. Neighbours are counted within 1.32 times the cation's usual distance to its three nearest anions, and their means are over the cations. The mean bond length averages each kind of bond's median. The formation energy is from the elements' crystals and molecules, whose runs had their own cutoff and k-meshes, with no correction. The electrons' responses are plain r²SCAN's. The spectrum is of independent electrons on a finer mesh, with the empty bands raised by HSE06's shift. Tauc's line is fitted where α is 30,000 to 200,000 per cm, and no gap is given where it ends well below the cells' lowest transitions. The index is at 633 nm, from ε∞ in a finite field, with that spectrum's dispersion.", "check_against_measurements": {"summary": "Against measurements on dense films and bulk glasses of oxides and oxynitrides, this method's mean error, and its root-mean-square error in a change, were: density 1% low and 5% (45 cases); Young's modulus 18% low and 21% (29 cases); index 1% high and 3% (34 cases); dielectric constant κ 3% low and 37% (76 cases); Tauc gap 13% low and 23% (31 cases, and 1 with no value). Over amorphous materials of all sorts, they were 1% high and 2% for 50 bond lengths, and 1% high and 13% for 53 coordination numbers. No formation energy or thermal conductivity was compared.", "properties": {"density": {"bar": "met", "least_change_taken_as_resolved": "12%"}, "Young's modulus": {"bar": "missed, with an error in a change of 21% (23% among films), against a bar of 11% and 64% for predicting no change", "least_change_taken_as_resolved": "26%"}, "refractive index": {"bar": "missed, with an error in a change of 4.1% among films, against a bar of 3.5% and 19% for predicting no change", "least_change_taken_as_resolved": "7%"}, "dielectric constant κ": {"bar": "missed, with an error in a change of 37% (45% among films), against a bar of 15% and 90% for predicting no change", "least_change_taken_as_resolved": "57%"}, "Tauc gap": {"bar": "missed, with an error in a change of 23%, against a bar of 9% and 39% for predicting no change", "least_change_taken_as_resolved": "26%"}, "mean bond length": {"bar": "missed, with an error in a change of 2.7% among films, against a bar of 2% and 22% for predicting no change", "least_change_taken_as_resolved": "4%"}, "mean coordination number": {"bar": "missed, with an error in a change of 13% (15% among films), against a bar of 10% and 69% for predicting no change", "least_change_taken_as_resolved": "17%"}}}, "atoms_in_the_cell": {"Al": 6, "Hf": 29, "O": 67}, "density_g_per_cm3": 8.851, "youngs_modulus_gpa": 185.146, "mean_coordination": 6.371, "mean_bond_length_angstrom": 2.088, "formation_energy_ev_per_atom": -3.663, "static_dielectric_constant": 16.496, "refractive_index": 2.051, "tauc_gap_ev": 5.455, "bulk_modulus_gpa": 160.017, "shear_modulus_gpa": 70.82, "electronic_dielectric_constant": 4.092, "hse06_gap_between_levels_at_gamma_ev": 5.323, "failures": [], "structure_from_the_learned_potential": {"cubic_cell_side_angstrom": 10.647, "positions_angstrom": {"Al": [[10.236, 5.306, 10.573], [4.414, 4.179, 8.792], [0.494, 7.012, 2.341], [2.297, 2.142, 4.565], [4.847, 2.484, 6.702], [5.329, 4.905, 0.677]], "Hf": [[0.041, 0.628, 6.725], [6.033, 2.48, 3.24], [3.246, 4.31, 2.605], [10.076, 5.643, 7.421], [5.592, 0.806, 9.19], [1.834, 6.467, 5.078], [7.089, 4.439, 5.903], [0.597, 2.611, 1.476], [2.952, 9.532, 4.578], [2.302, 6.178, 10.112], [8.415, 9.072, 8.621], [3.447, 7.612, 2.094], [8.87, 2.837, 9.012], [4.631, 8.316, 9.111], [10.329, 3.984, 4.598], [7.969, 7.815, 1.409], [1.536, 8.637, 7.534], [7.625, 1.13, 5.913], [8.188, 4.695, 1.998], [0.342, 9.697, 0.633], [8.29, 0.977, 0.937], [3.464, 1.04, 1.981], [7.254, 5.843, 9.259], [6.018, 6.623, 3.617], [8.223, 7.748, 5.723], [2.54, 0.647, 9.46], [9.04, 9.922, 3.58], [1.778, 3.333, 7.356], [5.771, 9.755, 3.216]], "O": [[0.303, 6.264, 9.298], [6.566, 6.394, 5.558], [9.031, 5.506, 5.627], [1.345, 7.947, 0.863], [1.711, 10.24, 6.216], [7.597, 2.647, 1.873], [9.252, 10.03, 10.298], [2.728, 4.77, 8.318], [1.836, 7.921, 3.487], [6.756, 4.494, 3.665], [0.715, 2.326, 5.659], [0.832, 4.187, 0.283], [3.789, 4.899, 10.451], [9.79, 3.673, 2.643], [1.425, 3.323, 3.473], [5.994, 8.052, 1.945], [7.687, 9.877, 1.855], [4.173, 0.786, 0.017], [1.239, 1.581, 8.246], [0.951, 4.789, 6.107], [3.896, 2.458, 3.578], [5.093, 3.545, 1.757], [2.593, 2.773, 1.333], [4.655, 5.875, 2.215], [8.565, 7.124, 7.738], [9.48, 0.453, 5.163], [3.242, 5.279, 4.391], [6.379, 9.598, 9.307], [9.901, 8.561, 2.135], [5.496, 0.839, 2.155], [7.699, 9.496, 6.741], [3.187, 2.503, 6.082], [7.217, 8.644, 4.175], [3.879, 10.134, 8.434], [0.539, 7.145, 6.702], [10.234, 9.504, 7.702], [8.7, 4.502, 10.353], [6.869, 5.844, 0.769], [3.64, 9.652, 2.33], [7.302, 1.629, 9.88], [6.074, 2.599, 5.315], [2.129, 0.608, 3.674], [3.928, 7.582, 0.139], [6.041, 1.226, 7.287], [7.252, 0.622, 3.98], [1.595, 0.662, 0.746], [9.734, 8.491, 4.768], [8.039, 4.495, 7.848], [9.799, 2.074, 10.645], [2.158, 5.924, 1.717], [4.666, 10.439, 4.768], [8.136, 7.583, 10.082], [8.924, 1.379, 7.607], [10.504, 3.777, 8.198], [0.331, 5.889, 3.807], [4.494, 7.965, 3.923], [7.974, 6.508, 2.995], [2.816, 8.029, 5.992], [9.749, 6.17, 1.355], [5.351, 4.152, 7.146], [2.823, 7.464, 8.595], [5.754, 6.86, 8.505], [4.042, 2.36, 8.542], [5.973, 4.303, 9.703], [9.983, 0.594, 2.135], [1.422, 9.651, 9.459], [8.559, 3.005, 5.387]]}}, "structure_relaxed_by_dft": {"cubic_cell_side_angstrom": 10.634, "positions_angstrom": {"Al": [[10.204, 5.308, 10.563], [4.414, 4.186, 8.783], [0.502, 7.005, 2.348], [2.296, 2.134, 4.557], [4.839, 2.471, 6.698], [5.332, 4.888, 0.678]], "Hf": [[0.033, 0.627, 6.717], [6.032, 2.469, 3.246], [3.254, 4.307, 2.609], [10.067, 5.635, 7.408], [5.572, 0.792, 9.179], [1.845, 6.461, 5.084], [7.08, 4.436, 5.896], [0.598, 2.617, 1.47], [2.958, 9.519, 4.583], [2.27, 6.157, 10.122], [8.392, 9.06, 8.602], [3.455, 7.615, 2.082], [8.843, 2.837, 8.997], [4.601, 8.292, 9.077], [10.321, 3.974, 4.593], [7.972, 7.807, 1.415], [1.521, 8.631, 7.528], [7.606, 1.108, 5.913], [8.173, 4.689, 2.002], [0.339, 9.688, 0.625], [8.277, 0.981, 0.935], [3.471, 1.043, 1.974], [7.238, 5.835, 9.248], [5.992, 6.604, 3.615], [8.232, 7.725, 5.693], [2.525, 0.657, 9.458], [9.037, 9.917, 3.578], [1.776, 3.323, 7.348], [5.778, 9.748, 3.207]], "O": [[0.27, 6.267, 9.285], [6.561, 6.388, 5.551], [9.022, 5.505, 5.612], [1.345, 7.925, 0.856], [1.701, 10.227, 6.206], [7.589, 2.653, 1.868], [9.235, 10.01, 10.282], [2.715, 4.763, 8.316], [1.849, 7.915, 3.493], [6.744, 4.484, 3.664], [0.716, 2.321, 5.644], [0.838, 4.213, 0.272], [3.802, 4.921, 10.434], [9.782, 3.668, 2.639], [1.436, 3.324, 3.466], [5.997, 8.038, 1.957], [7.682, 9.867, 1.848], [4.164, 0.791, 0.019], [1.226, 1.571, 8.232], [0.958, 4.783, 6.1], [3.896, 2.448, 3.572], [5.083, 3.536, 1.762], [2.59, 2.78, 1.324], [4.651, 5.87, 2.2], [8.553, 7.126, 7.719], [9.467, 0.462, 5.152], [3.272, 5.277, 4.397], [6.354, 9.568, 9.279], [9.899, 8.546, 2.138], [5.506, 0.843, 2.137], [7.687, 9.498, 6.719], [3.185, 2.494, 6.069], [7.245, 8.661, 4.167], [3.855, 10.124, 8.432], [0.541, 7.134, 6.683], [10.213, 9.487, 7.691], [8.683, 4.494, 10.34], [6.865, 5.834, 0.776], [3.65, 9.648, 2.327], [7.294, 1.6, 9.863], [6.071, 2.59, 5.321], [2.128, 0.602, 3.671], [3.94, 7.591, 0.139], [6.019, 1.212, 7.283], [7.249, 0.633, 3.964], [1.592, 0.669, 0.748], [9.753, 8.493, 4.764], [8.032, 4.498, 7.836], [9.788, 2.085, 10.628], [2.16, 5.918, 1.727], [4.676, 10.441, 4.765], [8.115, 7.568, 10.07], [8.899, 1.375, 7.593], [10.487, 3.763, 8.175], [0.344, 5.884, 3.804], [4.494, 7.97, 3.92], [7.955, 6.508, 3.01], [2.829, 8.019, 6.001], [9.725, 6.167, 1.362], [5.352, 4.136, 7.147], [2.785, 7.451, 8.605], [5.718, 6.817, 8.494], [4.018, 2.357, 8.531], [5.98, 4.272, 9.702], [9.978, 0.596, 2.114], [1.402, 9.644, 9.453], [8.555, 3.009, 5.377]]}}, "run_times": ["melt and quench on the learned potential PET-MAD-S 1.6 (with VASP's single points, to correct its pressure), 3 runs (97 atoms): 2,963 to 7,247 s each on 4 vCPUs (AMD EPYC, Intel Xeon).", "r²SCAN+rVV10 relaxation in VASP, 6 runs (97 to 102 atoms): 261 to 486 s each on 16 vCPUs (AMD EPYC, Intel Xeon).", "r²SCAN response to a field in VASP, 4 runs (97 to 102 atoms): 1,093 to 2,448 s each on 16 vCPUs (AMD EPYC, Intel Xeon).", "r²SCAN+rVV10 force constants in VASP, 4 runs (97 to 102 atoms): 506 to 1,133 s each on 16 vCPUs (AMD EPYC).", "r²SCAN+rVV10 elastic constants in VASP, 5 runs (97 to 102 atoms): 752 to 1,964 s each on 16 vCPUs (AMD EPYC, Intel Xeon).", "HSE06 levels in VASP, 4 runs (97 to 102 atoms): 182 to 470 s each on 16 vCPUs (AMD EPYC, Intel Xeon).", "r²SCAN optical spectrum in VASP, 4 runs (97 to 102 atoms): 512 to 735 s each on 16 vCPUs (AMD EPYC, Intel Xeon).", "melt and quench on the learned potential PET-MAD-S 1.6, 3 runs (100 to 102 atoms): 5,685 to 9,677 s each on 4 vCPUs (AMD EPYC).", "r²SCAN+rVV10 elastic constants in VASP, with no result: 1,196 s on 16 vCPUs (AMD EPYC)."]}